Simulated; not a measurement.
{"formula": "Zn2MnBr8", "space_group": "C2/m", "property": "effective masses", "method": {"name": "r²SCAN+U+rVV10 without spin–orbit coupling or phonons, as the bare bands' conductivity masses, averaged over each edge's carriers at 300 K", "program": "The DFT code and BoltzTraP2 26.3.1"}, "notes": ["A carrier's mass is the harmonic mean over directions.", "The distance to the next band is the least at one k-point, among the states within 0.1 eV of the edge.", "A density-of-states mass is that of one band with both spins which would hold as many carriers.", "The moments are held in their order, which a real crystal may have lost at 300 K. Another order, even of nearly the same energy, can halve or double a heavy mass.", "These masses can depend strongly on the U, and with the same U two codes differed by a quarter in one of our tests. Real carriers in such a crystal may hop as small polarons, which are left out.", "Coordinates of k are in the reciprocal axes of the conventional cell.", "The remaining notes are on the crystal's structure and ground state.", "In our tests on five chlorides and bromides, the gap in r²SCAN with a U was up to 1.5 eV too narrow.", "r²SCAN+U+rVV10 can choose the wrong magnetic order, or give one to a crystal that really has none."], "caution": "Some of these results are doubtful; see the notes after them.", "structure": {"cell": {"a": 13.39, "b": 7.474, "c": 6.269, "beta": 91.84}, "sites": [["Zn", "4i", 0.1654, 0, 0.4291], ["Mn", "2a", 0, 0, 0], ["Br", "4i", 0.1659, 0, 0.814], ["Br", "4i", 0.3348, 0, 0.3518], ["Br", "8j", 0.0708, 0.2385, 0.2462]], "relaxed_in": "r²SCAN+U+rVV10 (U = 1.7 eV on Mn)", "starting_structure": "a calculated one from the Alexandria database"}, "values": {"electron_mass_mₑ": 3.7, "electron_masses_by_direction_mₑ": {"at 7° from the normal to the bc plane": 2.8, "along b": 3.6, "at 7° from c": 5.8}, "electron_density_of_states_mass_mₑ": 4.0, "effective_density_of_conduction_states_at_300_K_per_cm3": 2e+20, "conduction_bottom_at": "near k = (0, 0.52, 0)", "distance_to_the_next_conduction_band_of_its_spin_eV": 0.19, "distance_to_the_conduction_bottom_of_the_other_spin_eV": 2.57, "hole_mass_mₑ": 1.6, "hole_masses_by_direction_mₑ": {"along b": 0.97, "at 9° from the normal to the ab plane": 1.7, "at 9° from a": 4.4}, "hole_density_of_states_mass_mₑ": 1.9, "effective_density_of_valence_states_at_300_K_per_cm3": 6.7e+19, "valence_top_at": "near k = (0.22, 0, 0)", "distance_to_the_next_valence_band_of_its_spin_eV": 0.01, "distance_to_the_valence_top_of_the_other_spin_eV": 0.15}, "ground_state": {"method": "r²SCAN+U+rVV10", "program": "dft", "energy_above_hull_meV_per_atom": 112, "magnetic_order": "ferromagnetic"}, "notes_on_the_results": {"notes": ["HSE06 puts the valence top at Γ, so the holes' masses may differ from these.", "The gap of these bands, 0.18 eV, is well under HSE06's, 0.54, but HSE06 can overstate the gaps of such compounds, so either may be the nearer.", "The real crystal may be a metal, without these band edges."], "on_the_method": {"known_error": "We have no test on magnets or on bands as narrow as its electrons', whose masses depend strongly on the functional and the U, and whose real carriers often hop as small polarons."}}, "run_times": {"this_property": ["r²SCAN+U+rVV10 single point with band energies, 7 runs (11 atoms, 120 k-points, spin-polarised): from 12 s (bands at 1 k-point) to 41 s (bands at 191 k-points) on 16 vCPUs, summing to 3.2 min.", "BoltzTraP2, band interpolation and Boltzmann transport (11 atoms, 10 bands, 753 irreducible k-points): 27 s on 4 vCPUs (Intel Xeon).", "Together these used 53 vCPU-minutes."]}}